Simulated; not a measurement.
{"series": "Core levels of the products of the adsorption of compounds of Ga on bare Ru(0001)", "what_changes": "the ligands", "about": "These values are gathered from the members' own records, and the series may have further members that aren't given here. A pair of members is compared in the methods that have both. The methods disagree on it if two put it in opposite orders, each by more than any stated margin, and it's otherwise too close to tell if one is within that margin. Signs are counted likewise. A percentage is null where the mean size is within the margin. Agreement between methods doesn't show that they're right.", "quantities": [{"quantity": "Ga 2p3/2 binding energy from the Fermi level, in eV", "methods_and_checks": ["Plane-wave PAW DFT in VASP 6.6.1, as the difference of total energies with and without a core hole, corrected on a surface for the hole's periodic images. Each functional takes the same structure, which r²SCAN+rVV10 in our DFT code relaxed, mostly from a learned potential's proposal. Each element's binding energies are tied to one measured line, so the functionals' agreement on their size shows little, and it's their changes between members that test them. The runs have a frozen core, and on our test molecules r²SCAN's 2p shifts of Al, Si, P and S were on average 6 to 7% larger than all-electron PySCF's, by up to 0.6 eV, and some metals' were off by as large a share or more. A small shift whose initial- and final-state parts nearly cancel can be off by a larger one. A member with unlike atoms of an element gives the sort that its note names. Unless the quantity names an element, that atom can be of another element from one member to the next, as the one that binds comes first. Outside metals each face has its own zero, its vacuum level, so a change of binding energy between faces includes that of their potentials, and spectra wouldn't show it as it stands. Members can differ in their site and coverage, and their own records have the known errors."], "members": [{"member": "GaCl3", "note": "2p3/2 of Ga in ClGa, bonded to Cl, and to 3 Ru of the surface; its sort is unchecked against measurements", "r²SCAN": 1116.38, "RPBE": 1116.39, "PBEsol": 1116.38}, {"member": "GaMe3", "note": "2p3/2 of Ga in CH3Ga, bonded to C, and to 3 Ru of the surface; its sort is unchecked against measurements", "r²SCAN": 1116.04, "RPBE": 1116.08, "PBEsol": 1116.07}, {"member": "GaEt3", "note": "2p3/2 of Ga in C2H5Ga, bonded to C, and to 3 Ru of the surface; its sort is unchecked against measurements", "r²SCAN": 1115.92, "RPBE": 1115.97, "PBEsol": 1115.95}], "agreement": {"margin": 0.1, "all methods": {"on_each_member's_sign": {"agree": 3, "disagree": 0}, "on_each_pair's_order": {"agree": 3, "disagree": 0}}, "RPBE against r²SCAN": {"on_each_member's_sign": {"agree": 3, "disagree": 0}, "on_each_pair's_order": {"agree": 3, "disagree": 0}, "mean_difference": 0.0333, "mean_absolute_difference_as_percent_of_the_mean_size": 0.0, "mean_absolute_difference_in_changes_between_members_as_percent_of_their_mean_size": 8.7}, "PBEsol against r²SCAN": {"on_each_member's_sign": {"agree": 3, "disagree": 0}, "on_each_pair's_order": {"agree": 3, "disagree": 0}, "mean_difference": 0.02, "mean_absolute_difference_as_percent_of_the_mean_size": 0.0, "mean_absolute_difference_in_changes_between_members_as_percent_of_their_mean_size": 6.5}}}, {"quantity": "shift from the substrate's own line, of a surface atom that the species has changed, in eV", "methods_and_checks": ["Plane-wave PAW DFT in VASP 6.6.1, as the difference of total energies with and without a core hole, corrected on a surface for the hole's periodic images. Each functional takes the same structure, which r²SCAN+rVV10 in our DFT code relaxed, mostly from a learned potential's proposal. Each element's binding energies are tied to one measured line, so the functionals' agreement on their size shows little, and it's their changes between members that test them. The runs have a frozen core, and on our test molecules r²SCAN's 2p shifts of Al, Si, P and S were on average 6 to 7% larger than all-electron PySCF's, by up to 0.6 eV, and some metals' were off by as large a share or more. A small shift whose initial- and final-state parts nearly cancel can be off by a larger one. A member with unlike atoms of an element gives the sort that its note names. Unless the quantity names an element, that atom can be of another element from one member to the next, as the one that binds comes first. Outside metals each face has its own zero, its vacuum level, so a change of binding energy between faces includes that of their potentials, and spectra wouldn't show it as it stands. Members can differ in their site and coverage, and their own records have the known errors."], "members": [{"member": "GaCl3", "note": "3d5/2 of surface Ru bonded to 9 Ru, and to Cl of the species; its sort is unchecked against measurements", "r²SCAN": -0.25, "RPBE": -0.24, "PBEsol": -0.22}, {"member": "GaMe3", "note": "3d5/2 of surface Ru bonded to 9 Ru, and to C of the species; its sort is unchecked against measurements", "r²SCAN": -0.21, "RPBE": -0.2, "PBEsol": -0.18}, {"member": "GaEt3", "note": "3d5/2 of surface Ru bonded to 9 Ru, and to C of the species; its sort is unchecked against measurements", "r²SCAN": -0.23, "RPBE": -0.22, "PBEsol": -0.21}], "agreement": {"margin": 0.1, "all methods": {"on_each_member's_sign": {"agree": 3, "disagree": 0}, "on_each_pair's_order": {"agree": 0, "disagree": 0, "too_close_to_tell": 3}}, "RPBE against r²SCAN": {"on_each_member's_sign": {"agree": 3, "disagree": 0}, "on_each_pair's_order": {"agree": 0, "disagree": 0, "too_close_to_tell": 3}, "mean_difference": 0.01, "mean_absolute_difference_as_percent_of_the_mean_size": 4.3, "mean_absolute_difference_in_changes_between_members_as_percent_of_their_mean_size": null}, "PBEsol against r²SCAN": {"on_each_member's_sign": {"agree": 3, "disagree": 0}, "on_each_pair's_order": {"agree": 0, "disagree": 0, "too_close_to_tell": 3}, "mean_difference": 0.0267, "mean_absolute_difference_as_percent_of_the_mean_size": 11.6, "mean_absolute_difference_in_changes_between_members_as_percent_of_their_mean_size": null}}}, {"quantity": "shift of the named atom's line from the free molecule's, in eV", "methods_and_checks": ["Plane-wave PAW DFT in VASP 6.6.1, as the difference of total energies with and without a core hole, corrected on a surface for the hole's periodic images. Each functional takes the same structure, which r²SCAN+rVV10 in our DFT code relaxed, mostly from a learned potential's proposal. Each element's binding energies are tied to one measured line, so the functionals' agreement on their size shows little, and it's their changes between members that test them. The runs have a frozen core, and on our test molecules r²SCAN's 2p shifts of Al, Si, P and S were on average 6 to 7% larger than all-electron PySCF's, by up to 0.6 eV, and some metals' were off by as large a share or more. A small shift whose initial- and final-state parts nearly cancel can be off by a larger one. A member with unlike atoms of an element gives the sort that its note names. Unless the quantity names an element, that atom can be of another element from one member to the next, as the one that binds comes first. Outside metals each face has its own zero, its vacuum level, so a change of binding energy between faces includes that of their potentials, and spectra wouldn't show it as it stands. Members can differ in their site and coverage, and their own records have the known errors."], "members": [{"member": "GaMe3", "note": "2p3/2 of Ga in CH3Ga, bonded to C, and to 3 Ru of the surface; counted from free GaMe3's Ga bonded to 3 C; its sort is unchecked against measurements", "r²SCAN": -2.07, "RPBE": -2.07, "PBEsol": -1.83}, {"member": "GaEt3", "note": "2p3/2 of Ga in C2H5Ga, bonded to C, and to 3 Ru of the surface; counted from free GaEt3's Ga bonded to 3 C; its sort is unchecked against measurements", "r²SCAN": -1.79, "RPBE": -1.78, "PBEsol": -1.54}], "agreement": {"margin": 0.1, "all methods": {"on_each_member's_sign": {"agree": 2, "disagree": 0}, "on_each_pair's_order": {"agree": 1, "disagree": 0}}, "RPBE against r²SCAN": {"on_each_member's_sign": {"agree": 2, "disagree": 0}, "on_each_pair's_order": {"agree": 1, "disagree": 0}, "mean_difference": 0.005, "mean_absolute_difference_as_percent_of_the_mean_size": 0.3, "mean_absolute_difference_in_changes_between_members_as_percent_of_their_mean_size": 3.6}, "PBEsol against r²SCAN": {"on_each_member's_sign": {"agree": 2, "disagree": 0}, "on_each_pair's_order": {"agree": 1, "disagree": 0}, "mean_difference": 0.245, "mean_absolute_difference_as_percent_of_the_mean_size": 12.7, "mean_absolute_difference_in_changes_between_members_as_percent_of_their_mean_size": 3.6}}}, {"quantity": "C 1s binding energy from the Fermi level, in eV", "methods_and_checks": ["Plane-wave PAW DFT in VASP 6.6.1, as the difference of total energies with and without a core hole, corrected on a surface for the hole's periodic images. Each functional takes the same structure, which r²SCAN+rVV10 in our DFT code relaxed, mostly from a learned potential's proposal. Each element's binding energies are tied to one measured line, so the functionals' agreement on their size shows little, and it's their changes between members that test them. The runs have a frozen core, and on our test molecules r²SCAN's 2p shifts of Al, Si, P and S were on average 6 to 7% larger than all-electron PySCF's, by up to 0.6 eV, and some metals' were off by as large a share or more. A small shift whose initial- and final-state parts nearly cancel can be off by a larger one. A member with unlike atoms of an element gives the sort that its note names. Unless the quantity names an element, that atom can be of another element from one member to the next, as the one that binds comes first. Outside metals each face has its own zero, its vacuum level, so a change of binding energy between faces includes that of their potentials, and spectra wouldn't show it as it stands. Members can differ in their site and coverage, and their own records have the known errors."], "members": [{"member": "GaMe3", "note": "1s of C in CH3, bonded to 3 H, and to 3 Ru of the surface; its sort is unchecked against measurements", "r²SCAN": 284.15, "RPBE": 284.22, "PBEsol": 284.27}, {"member": "GaEt3", "note": "1s of C in C2H5, bonded to 2 H and C, and to 3 Ru of the surface; its sort is unchecked against measurements", "r²SCAN": 284.46, "RPBE": 284.51, "PBEsol": 284.61}], "agreement": {"margin": 0.1, "all methods": {"on_each_member's_sign": {"agree": 2, "disagree": 0}, "on_each_pair's_order": {"agree": 1, "disagree": 0}}, "RPBE against r²SCAN": {"on_each_member's_sign": {"agree": 2, "disagree": 0}, "on_each_pair's_order": {"agree": 1, "disagree": 0}, "mean_difference": 0.06, "mean_absolute_difference_as_percent_of_the_mean_size": 0.0, "mean_absolute_difference_in_changes_between_members_as_percent_of_their_mean_size": 6.5}, "PBEsol against r²SCAN": {"on_each_member's_sign": {"agree": 2, "disagree": 0}, "on_each_pair's_order": {"agree": 1, "disagree": 0}, "mean_difference": 0.135, "mean_absolute_difference_as_percent_of_the_mean_size": 0.0, "mean_absolute_difference_in_changes_between_members_as_percent_of_their_mean_size": 9.7}}}]}